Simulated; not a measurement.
{"formula": "Sr2Zn2Sn3", "space_group": "Cmcm", "property": "electric field gradients and quadrupole couplings", "method": {"name": "r²SCAN", "program": "dft", "known_error": "In our tests on 74 crystals, 83 quadrupole couplings of various elements lay typically 10% from the measured ones, and within 25% four times in five, though small ones can be far off."}, "notes": ["The gradients are for atoms at rest. Vzz is the tensor's principal value of largest size. A coupling is the size of eQVzz/h, for the isotope's tabulated quadrupole moment Q (Stone, IAEA, INDC(NDS)-0833, 2021). A site's number counts its element's sites in the structure's order.", "Spin–orbit coupling is left out, which can move the gradients at and beside Sn. In our tests it moved some heavy elements' by next to nothing, and Bi's in Bi₂Se₃ by over half."], "caution": "Some of these results are doubtful; see the notes after them.", "structure": {"cell": {"a": 5.056, "b": 20.478, "c": 7.282}, "sites": [["Sr", "4c", 0, 0.0475, 0.25], ["Sr", "4c", 0, 0.8409, 0.25], ["Zn", "8f", 0, 0.307, 0.5681], ["Sn", "4c", 0, 0.2222, 0.25], ["Sn", "8f", 0, 0.4327, 0.0564]], "relaxed_in": "r²SCAN", "starting_structure": "a calculated one from the Alexandria database"}, "values": {"sites": {"Sr1": {"Vzz_1e21_V_per_m2": -3.04, "asymmetry": 0.67, "isotope": "87Sr", "quadrupole_coupling_size_MHz": 22.5, "highest_NQR_line_MHz": 3.6}, "Sr2": {"Vzz_1e21_V_per_m2": 1.58, "asymmetry": 0.94, "isotope": "87Sr", "quadrupole_coupling_size_MHz": 11.6, "highest_NQR_line_MHz": 1.79}, "Zn": {"Vzz_1e21_V_per_m2": -2.85, "asymmetry": 0.51, "Vzz_axis": "at 20° to its shortest bond (to Zn)", "isotope": "67Zn", "quadrupole_coupling_size_MHz": 8.41, "highest_NQR_line_MHz": 2.41}, "Sn1": {"Vzz_1e21_V_per_m2": -10.0, "asymmetry": 0.89}, "Sn2": {"Vzz_1e21_V_per_m2": -16.4, "asymmetry": 0.44}}}, "ground_state": {"method": "r²SCAN", "program": "dft", "energy_above_hull_meV_per_atom": 66, "magnetic_order": "none"}, "notes_on_the_results": {"notes": ["At Sr1, Sr2, Sn1 and Sn2, a coarser mesh of k-points may change the gradient by up to a quarter, or by 0.04 × 10²¹ V/m² where it is small.", "Where the asymmetry is near 1, Vzz's sign and axis say little."]}, "run_times": {"this_property": ["r²SCAN single point with electric field gradients, 2 runs (14 atoms): 12 s (240 k-points) and 28 s (560 k-points) on 16 vCPUs."]}}